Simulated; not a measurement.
{"formula": "K2Sr2PuO6", "space_group": "C2/m", "property": "band gap", "method": {"name": "HSE06, without phonons or spin–orbit coupling", "program": "dft", "known_error": "We have no test on such magnets, and in our tests on four magnetic dioxides of actinides HSE06 missed the measured gap by 0.3 eV on average."}, "notes": ["The least direct gap is taken within one spin.", "Spin–orbit coupling, which is left out, splits a partly filled f shell, and may change this gap markedly.", "Coordinates of k are in the reciprocal axes of the conventional cell.", "The remaining notes are on the crystal's structure and ground state.", "A partly filled 5f shell has several states in r²SCAN, and a calculation can end in one that is up to 0.1 eV per atom above the lowest, with another gap and another ranking of the magnetic orders.", "r²SCAN puts the filled 5f levels of plutonium too high and the empty ones too low, so the real gap may be much wider than r²SCAN's, as it was by 1.5 to 2 eV in our tests of three dioxides.", "r²SCAN can choose the wrong magnetic order, or give one to a crystal that really has none."], "caution": "The crystal's structure or ground state is in some doubt; see the notes after the results.", "values": {"band_gap_eV": 2.67, "gap_type": "indirect", "valence_top_at": "zone-boundary point k = (0.5, 0.5, −0.5)", "conduction_bottom_at": "Γ", "least_direct_gap_eV": 2.71, "least_direct_gap_at": "zone-boundary point k = (0.5, 0.5, −0.5)", "band_gap_with_spin_orbit_eV": null}, "structure": {"cell": {"a": 6.307, "b": 10.589, "c": 6.54, "beta": 107.57}, "sites": [["K", "4g", 0, 0.1679, 0], ["Sr", "4h", 0, 0.3368, 0.5], ["Pu", "2c", 0, 0, 0.5], ["O", "4i", 0.2131, 0, 0.3169], ["O", "8j", 0.1964, 0.1458, 0.6795]], "relaxed_in": "r²SCAN", "starting_structure": "a calculated one from the Alexandria database"}, "ground_state": {"method": "r²SCAN", "program": "dft", "energy_above_hull_meV_per_atom": 47, "band_gap_eV": 0.84, "band_gap_with_spin_orbit_eV": 0.82, "magnetic_order": "ferromagnetic", "kind_of_order_is_decided_in_this_method": false}, "notes_on_the_results": {"notes": ["Both edges belong to the majority spin.", "HSE06 with spin–orbit coupling isn't set up here for magnets. The change that the coupling makes in r²SCAN would leave a gap of 2.64 eV, but what it does to this partly filled shell there needn't hold in HSE06.", "The remaining notes are on the crystal's structure and ground state.", "The ground state's moments on plutonium are the spins alone, without the orbital moments that spin–orbit coupling brings. The real moments on plutonium, and their order, may be quite different, or they may vanish.", "The magnetic order is undecided, since the lowest states are too close to rank with confidence."]}, "run_times": {"this_property": ["HSE06 single point with band energies, 2 runs (11 atoms, 36 k-points, bands at 5 k-points, spin-polarised): 2.1 to 3.1 min each on 16 vCPUs.", "PBEsol+U single point, 2 runs (11 atoms, 18 k-points, spin-polarised): 9 s each on 4 vCPUs (Intel Xeon).", "PBEsol+U search for the lowest filling of the orbitals (11 atoms, 18 k-points, spin-polarised, light settings): 24 s on 4 vCPUs (Intel Xeon).", "Together these used 88 vCPU-minutes."]}}